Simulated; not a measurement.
{"formula": "InGaP2S8", "space_group": "P222", "property": "refractive index and optical absorption", "method": {"name": "r²SCAN+rVV10 by independent particles, moved to HSE06's gap, without excitons, local fields, phonons or spin–orbit coupling", "program": "dft", "known_error": "In our tests on 54 crystals with direct gaps over 1.2 eV, it missed the refractive index measured below the gap by 3% on average, while Abbe numbers were about a quarter too high, and absorption near the edge was often only half the measured."}, "notes": ["Local fields would lower the index and the absorption most for light polarised perpendicular to its chains.", "The onsets share the error of HSE06's gap. In our tests on 150 semiconductors to which it gave 1 to 4 eV, HSE06 missed the measured gap by 0.3 eV on average, and was up to about 1 eV too narrow in ionic ones.", "Coordinates of k are in the reciprocal axes of the conventional cell.", "The remaining notes are on the crystal's structure and ground state.", "The gap in r²SCAN+rVV10 is typically 20 to 30% too narrow, by our tests."], "structure": {"cell": {"a": 5.743, "b": 6.104, "c": 9.228}, "sites": [["In", "1a", 0, 0, 0], ["Ga", "1g", 0, 0.5, 0.5], ["P", "1c", 0, 0.5, 0], ["P", "1h", 0.5, 0.5, 0.5], ["S", "4u", 0.2103, 0.2975, 0.1236], ["S", "4u", 0.278, 0.299, 0.6149]], "relaxed_in": "r²SCAN+rVV10", "starting_structure": "a calculated one, made by putting other elements into a structure from the Materials Project or the Crystallography Open Database and relaxing it with the learned potential PET-OMat"}, "values": {"refractive_index_at_long_wavelengths": 2.11, "electronic_permittivity": 4.47, "refractive_index_at_589_nm": 2.19, "refractive_index_at_589_nm_by_polarisation": {"along a": 2.23, "along b": 2.25, "along c": 2.09}, "birefringence_at_long_wavelengths": 0.142, "birefringence_at_589_nm": 0.152, "abbe_number": 20, "onset_of_direct_absorption_at_1_per_μm_eV": 3.69, "onset_above_band_gap_eV": 0.05, "onset_of_direct_absorption_at_10_per_μm_eV": 4.19, "direct_absorption_at_589_nm_per_μm": 0, "efficiency_of_an_ideal_solar_cell_0.5_μm_thick_by_direct_absorption_percent": 0.6}, "ground_state": {"method": "r²SCAN+rVV10", "program": "dft", "energy_above_hull_meV_per_atom": 80, "magnetic_order": "none"}, "notes_on_the_results": {"notes": ["Every transition is moved up by 0.80 eV, which makes the least direct gap 3.64 eV, as in HSE06. That is also its band gap.", "The transition across r²SCAN+rVV10's least direct gap, at the zone-boundary point k = (0, 0.5, 0), is weak: its Kane energy 2|p|²/m is 0.33 eV, as a mean over polarisations (0.00 along a, 0.00 along b and 1.0 along c). The first transition at that point whose mean Kane energy is 1 eV or more lies 1.81 eV higher.", "Some polarisation reaches 1 per μm at 3.64 eV, and at 3.92 eV all of them do, a spread of 0.27 eV. By axis, it is first reached at 3.92 eV along a, 3.79 eV along b and 3.64 eV along c.", "Up to 11 eV, the mean ε₂, smoothed, has peaks of 7.3 at 7.1 eV and 7.6 at 9.1 eV."]}, "run_times": {"this_property": ["HSE06 single point with band energies (12 atoms, 32 k-points, bands at 1 k-point): 24 s on 16 vCPUs (AMD EPYC).", "r²SCAN+rVV10 single point with independent-particle optics, 2 runs (12 atoms, 75 k-points): 35 s (1 k-point for the optics, 26 empty bands) and 3.0 min (59 empty bands) on 4 vCPUs (AMD EPYC).", "Together these used 21 vCPU-minutes."]}}